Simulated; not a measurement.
{"formula": "ZnSb2F12", "space_group": "P-1", "property": "surface energy and band edges", "of": {"face": "(0 1 1)", "termination": "F, with F at 0.29 Å and F at 0.77 Å beneath it as cut"}, "method": {"name": "r²SCAN+rVV10 on a slab, with HSE06 for the band edges that are marked so", "program": "dft", "known_error": "In our tests on ten faces, ionisation energies were on average 0.4 eV off in HSE06 and 0.8 in r²SCAN, and up to 1.1 and 1.7 too low (MgO), and seven faces' affinities 0.3 and 0.4 eV off on average, and up to 0.9 and 1.2; the surface energy is untested."}, "notes": ["The band edges are the crystal's own, and leave out the face's states in the gap.", "Layers, chains or molecules can stay where the learned potential left them, with forces under the limit, so the outer atoms' moves are unsure.", "The cut breaks 4.8 Sb–F (1.95 Å) bonds per nm², for the two new faces together.", "The slab is bare and stoichiometric. A learned potential (PET-OMat) chose its cut and starting positions, from which r²SCAN+rVV10 relaxed it, with its middle held. A reconstruction may have been missed.", "The values leave out spin–orbit coupling.", "The remaining notes are on the crystal's structure and ground state.", "The gap of a halide in r²SCAN+rVV10 is typically 25 to 35% too narrow, by our tests."], "caution": "Some of these results are doubtful; see the notes after them.", "structure": {"cell": {"a": 4.925, "b": 5.368, "c": 8.499, "alpha": 74.48, "beta": 89.79, "gamma": 62.98}, "sites": [["Zn", "1a", 0, 0, 0], ["Sb", "2i", 0.2621, 0.5117, 0.7331], ["F", "2i", -0.0002, 0.7324, 0.8714], ["F", "2i", 0.036, 0.2588, 0.4489], ["F", "2i", 0.068, 0.2632, 0.8011], ["F", "2i", 0.4539, 0.7454, 0.7134], ["F", "2i", 0.4595, 0.7435, 0.061], ["F", "2i", 0.4606, 0.7447, 0.3698]], "relaxed_in": "r²SCAN+rVV10", "starting_structure": "a guess, made by putting other elements into another crystal's structure, and relaxing or resizing it with learned potentials", "slab": {"atoms": 75, "thickness_A": 23.0, "surface_cell": {"a": 4.92, "b": 8.75, "gamma": 74.0}}}, "values": {"surface_energy_J_per_m2": 0.3, "ionisation_energy_eV": 11.29, "electron_affinity_eV": 6.26, "ionisation_energy_hse06_eV": 12.51, "electron_affinity_hse06_eV": 5.94, "gap_at_face_eV": 4.78, "filled_surface_states_above_valence_top_eV": 0.25, "tensile_surface_stress_averaged_over_directions_N_per_m": 0.1, "outer_atoms_move_out_from_slab_middle_A": {"F": 1.36}}, "ground_state": {"method": "r²SCAN+rVV10", "program": "dft", "energy_above_hull_meV_per_atom": 0, "magnetic_order": "none"}, "notes_on_the_results": {"notes": ["Relaxing forms new Sb–F bonds of 1.96 Å in place of severed ones.", "It moves F atoms by up to 2.7 Å, so the values are of a face that has rearranged, and may no longer end as it was cut.", "Another cut of this face gives 0.36 J/m²."]}, "run_times": {"this_property": ["The learned potential PET-OMat, first guess at the structure, which DFT may not use (15 atoms): 10 s on 4 vCPUs (AMD EPYC).", "The learned potential PET-OMat, screening and relaxations of candidate slabs, 3 runs (at most 128 atoms): from 2.6 min (1 face) to 7.1 min (13 faces) on 16 vCPUs, summing to 14 min.", "r²SCAN+rVV10 relaxation in a fixed cell, 8 runs (cell with vacuum): from 14 s (30 atoms, 12 k-points, 4 steps) to 5.4 min (180 atoms, 4 k-points, 8 steps) on 16 vCPUs, summing to 13 min.", "r²SCAN+rVV10 single point, 13 runs: from 6 s (15 atoms, 90 k-points) to 2.4 min (180 atoms, 5 k-points, cell with vacuum) on 16 vCPUs (Intel Xeon), summing to 8.4 min.", "r²SCAN+rVV10 single point (15 atoms, 60 k-points): 26 s on 4 vCPUs (Intel Xeon).", "r²SCAN+rVV10 single point with band energies, 4 runs (cell with vacuum): from 48 s (45 atoms, 20 k-points, bands at 38 k-points) to 7.5 min (180 atoms, 5 k-points, bands at 14 k-points) on 16 vCPUs (Intel Xeon), summing to 11 min.", "r²SCAN+rVV10 single point with band energies, 2 runs (15 atoms, bands at 1 k-point): 18 s (32 k-points) and 20 s (48 k-points) on 4 vCPUs (Intel Xeon).", "HSE06 single point with band energies (15 atoms, 32 k-points, bands at 1 k-point): 14 s on 16 vCPUs (AMD EPYC).", "HSE06 single point, 3 runs (cell with vacuum): from 73 s to 1.8 min (both of those: 45 atoms, 6 k-points) on 16 vCPUs (Intel Xeon), summing to 4.3 min.", "Together these used 14 vCPU-hours.", "These runs were for 4 cuts of its faces together."]}}